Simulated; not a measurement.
{"formula": "YRe2", "space_group": "P6_3/mmc", "property": "plasma frequency and Fermi velocity", "method": {"name": "r²SCAN", "program": "The DFT code and BoltzTraP2 26.3.1", "known_error": "In our tests on 28 metals, its plasma frequencies missed the measured ones by 13% in the median and were mostly too high, most of all in the magnets Fe and FeSn, at 1.7 and 2.6 times the measured."}, "notes": ["BoltzTraP2 interpolated the bands from 1254 irreducible k-points. The sums over the Fermi surface are at 300 K, without spin–orbit coupling. The plasma frequency is Drude's, unscreened. All electrons are taken to have one mean free path λ, which isn't calculated. Correlations that make electrons heavier are left out."], "structure": {"cell": {"a": 5.402, "c": 8.816}, "sites": [["Y", "4f", "1/3", "2/3", 0.0619], ["Re", "2a", 0, 0, 0], ["Re", "6h", 0.8293, 0.6586, 0.25]], "relaxed_in": "r²SCAN", "starting_structure": "a calculated one from the Materials Project"}, "values": {"plasma_frequency_eV": 3.95, "rms_fermi_velocity_1e5_m_per_s": 3.99, "resistivity_times_mean_free_path_1e-16_ohm_m2": 13.8, "lowest_plasma_frequency_eV": 3.82, "highest_plasma_frequency_eV": 4.19, "resistivity_times_mean_free_path_along_best_axis_1e-16_ohm_m2": 11.8, "resistivity_times_mean_free_path_along_worst_axis_1e-16_ohm_m2": 15.1}, "ground_state": {"method": "r²SCAN", "program": "dft", "energy_above_hull_meV_per_atom": 0, "magnetic_order": "none"}, "notes_on_the_results": {"notes": ["The plasma frequency is 3.82 eV in the ab plane and 4.19 along c, with a root mean square of 3.95. On their own k-mesh, these sums have 0.70 states per eV and atom at the Fermi level.", "The resistivity times λ is 15.1 × 10⁻¹⁶ Ω m² in the ab plane and 11.8 along c, with a harmonic mean of 13.8."]}, "run_times": {"this_property": ["r²SCAN single point with band energies (12 atoms, 320 k-points, bands at 48 k-points): 20 s on 4 vCPUs (AMD EPYC).", "r²SCAN single point with band energies, 9 runs (12 atoms, 320 k-points): from 10 s (bands at 95 k-points) to 34 s (bands at 627 k-points) on 16 vCPUs (AMD EPYC), summing to 3.0 min.", "BoltzTraP2, band interpolation and Boltzmann transport, 5 runs (12 atoms, 14 bands): from 11 s (198 irreducible k-points) to 25 s (1,254 irreducible k-points) on 4 vCPUs (Intel Xeon), summing to 75 s.", "Together these used 55 vCPU-minutes."]}}